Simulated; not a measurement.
{"formula": "V6MoRh5", "space_group": "P2/m", "property": "electric field gradients and quadrupole couplings", "method": {"name": "r²SCAN", "program": "dft", "known_error": "In our tests on 74 crystals, none a known magnet or with a U, 83 quadrupole couplings lay typically 10% from the measured ones, but small ones can be far off, and in four salts with nearly degenerate d orbitals Fe's Mössbauer splittings were mostly 1.6 to 3 times too large."}, "notes": ["The gradients are for atoms at rest. Vzz is the tensor's principal value of largest size. A coupling is the size of eQVzz/h, for the isotope's tabulated quadrupole moment Q (Stone, IAEA, INDC(NDS)-0833, 2021). A site's number counts its element's sites in the structure's order.", "The gradients are those of the magnetic state, whose order, uneven filling of the orbitals or slight distortion can give a site a gradient or an asymmetry that the structure's symmetry forbids. Where it makes a site's atoms differ, the largest is given. An NQR line leaves out the hyperfine field of that order, which would split it."], "caution": "Some of these results are doubtful; see the notes after them.", "structure": {"cell": {"a": 4.403, "b": 5.748, "c": 6.664, "beta": 102.99}, "sites": [["V", "2i", 0, 0.2458, 0], ["V", "4o", 0.3775, 0.2505, 0.6469], ["Mo", "1d", 0.5, 0, 0], ["Rh", "1e", 0.5, 0.5, 0], ["Rh", "2m", 0.1072, 0, 0.3203], ["Rh", "2n", 0.1061, 0.5, 0.3148]], "relaxed_in": "r²SCAN", "starting_structure": "a calculated one from the Alexandria database"}, "values": {"sites": {"V1": {"Vzz_1e21_V_per_m2": 1.39, "asymmetry": 0.61, "Vzz_axis": "at 45° to its shortest bond (to Rh)", "isotope": "51V", "quadrupole_coupling_size_MHz": 1.75, "highest_NQR_line_MHz": 0.36}, "V2": {"Vzz_1e21_V_per_m2": -3.06, "asymmetry": 0.34, "Vzz_axis": "towards a neighbouring V", "isotope": "51V", "quadrupole_coupling_size_MHz": 3.85, "highest_NQR_line_MHz": 0.815}, "Mo": {"Vzz_1e21_V_per_m2": -2.74, "asymmetry": 0.95, "isotope": "95Mo", "quadrupole_coupling_size_MHz": 1.46, "highest_NQR_line_MHz": 0.388}, "Rh1": {"Vzz_1e21_V_per_m2": -9.2, "asymmetry": 0.53}, "Rh2": {"Vzz_1e21_V_per_m2": 5.55, "asymmetry": 0.35}, "Rh3": {"Vzz_1e21_V_per_m2": -1.97, "asymmetry": 0.35}}}, "ground_state": {"method": "r²SCAN", "program": "dft", "energy_above_hull_meV_per_atom": 77, "magnetic_order": "antiferromagnetic", "kind_of_order_is_decided_in_this_method": false}, "notes_on_the_results": {"notes": ["By Löwdin's projections, V1's d orbitals hold 3.83 electrons, and dxy + dx²−y² − (dxz + dyz)/2 − dz² is +0.11, with z along the axis of Vzz; V2's d orbitals hold 3.85 electrons, and dxy + dx²−y² − (dxz + dyz)/2 − dz² is −0.31, with z along the axis of Vzz. These counts move charge from anions to cations, so they compare only between sites with like neighbours, and to about 0.03 electron. A positive imbalance makes Vzz more positive, but uneven p orbitals, which aren't counted, often outweigh it.", "At Mo, Rh1, Rh2 and Rh3, a coarser mesh of k-points may change the gradient by up to a quarter, or by 0.04 × 10²¹ V/m² where it is small.", "Where the asymmetry is near 1, Vzz's sign and axis say little.", "The remaining notes are on the crystal's structure and ground state.", "The magnetic order is undecided, since the lowest states are too close to rank with confidence. DFT often gives a metal weak moments that the real one lacks, so this one's may not be real."]}, "run_times": {"this_property": ["r²SCAN single point with electric field gradients, 2 runs (24 atoms, spin-polarised): 4.0 min (288 k-points) and 12 min (576 k-points) on 16 vCPUs (Intel Xeon).", "r²SCAN single point (24 atoms, 264 k-points, spin-polarised): 2.9 min on 16 vCPUs (AMD EPYC).", "Together these used 5.1 vCPU-hours."]}}